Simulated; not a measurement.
{"formula": "GeSi", "space_group": "F-43m", "property": "point defect", "of": {"defect": "Mg on Ge's site"}, "method": {"name": "DD-RSH-CAM supercell at one k-point, with the atoms relaxed from where r²SCAN left them after a search in PBEsol, and corrected for its size, with r²SCAN's changes of energy in a larger supercell of 128 atoms", "program": "VASP 6.6.1, with our DFT code for the band gap and the permittivities, our DFT code for the step to the valence-band top, and pydefect 0.10.1 for the correction", "known_error": "This sort of defect wasn't checked systematically, but donors' levels deeper than 0.1 eV were 0.4 eV from measured ones on average, and anion vacancies' 0.2 eV; those tests had no larger supercell and no relaxation in the hybrid. This method failed a later check on impurities of many sorts, though it would have passed without the cases in Ge. It missed 6 of 24 measured levels, and we allowed at most a fifth. With each missed one put at a band edge, it was off by 19% of the gap on average, and a guess of mid-gap by 28%. That leaves out 82 more, which it hadn't settled or hadn't been run for. Of the 17 in hosts other than Ge it missed 3, and was off by 14%, against that guess's 25%. Any check of this hybrid's levels against measurement, here or in the notes, used r²SCAN's step from the supercell's highest filled level to the valence-band top. None was repeated with the hybrid's own step, which is used here. That step is calculated in our DFT code, and is taken to be the same in VASP."}, "notes": ["Each charge's spin was chosen at a k-point that splits degenerate levels, and in PBEsol unless another came close there, so a higher one may be the true one. Only the nearest neighbours are listed, so longer bonds may be left out."], "caution": "Some of these results are doubtful; see the notes after them.", "values": {"host_band_gap_eV": 1.01, "stable_charges": [0, -1, -2], "further_charges_may_be_stable": true, "transition_levels": [{"charges": "0/-1", "above_valence_band_eV": 0.4, "below_conduction_band_eV": 0.61}, {"charges": "-1/-2", "above_valence_band_eV": 0.77, "below_conduction_band_eV": 0.23}]}, "structure": {"cell": {"a": 5.545}, "sites": [["Ge", "4a", 0, 0, 0], ["Si", "4c", 0.25, 0.25, 0.25]], "relaxed_in": "r²SCAN", "starting_structure": "a calculated one from the Materials Project"}, "ground_state": {"method": "r²SCAN", "program": "our DFT code", "energy_above_hull_meV_per_atom": 13, "magnetic_order": "none"}, "notes_on_the_results": {"notes": ["Charges from +2 to −2 were calculated, in a supercell of 54 atoms whose images lie 11.8 Å apart. There, at one mean-value k-point, away from Γ, VASP relaxed 14 defect structures with PBEsol, and then, with r²SCAN, the best at each charge that the defect held. A relaxation stops, often at its first step in the second functional, once it is predicted to gain under 4 meV more in the first or 8 meV in the second, and that gain is counted. One that runs out of steps may have up to 50 meV left. The size correction (after Kumagai and Oba) uses a static permittivity of 13.0.", "VASP then relaxed the perfect cell and five of the defect's structures in DD-RSH-CAM, on the same lattice. The perfect cell's atoms hardly moved. The valence-band top is the perfect cell's highest level, moved by DD-RSH-CAM's own step from its k-point to the true top, and the gap of 1.0 eV is DD-RSH-CAM's by our DFT code. The step from the perfect cell's highest filled level to the valence-band top is 0.23 eV, by two DD-RSH-CAM runs in our DFT code on r²SCAN's structures: the perfect supercell at its one k-point, and the crystal's own cell on a k-mesh. Having only one k-point shifts that level, usually downwards through the exact exchange, and counting the step from it cancels that error. DD-RSH-CAM's share of exact exchange falls from 100% at short range to 8% at long range, which is the inverse of the crystal's electronic permittivity, and is half way between at 0.4 Å.", "A carrier is widely spread in the hybrid. In so small a cell its exchange with itself and the size correction then make its level too deep, so that isn't settled.", "A charge of +1 isn't counted, since its last carriers are probably the band's own, which only so small a cell holds near the defect.", "With r²SCAN, VASP also relaxed the states that are stable or nearly so in a larger supercell, of 128 atoms whose images lie 15.7 Å apart, and corrected them likewise. That changed their energies by +0.09 eV at +1, +0.03 eV at 0, +0.04 eV at −1 and −0.09 eV at −2. DD-RSH-CAM wasn't run in that cell, and its energies at those charges are given the same changes. A still larger cell might move a level by up to as much again, either way.", "As the Fermi level rises through the gap, the defect's charge seems to go from +1 to 0, then −1, then −2. (+1/0) isn't settled, and came out 0.09 eV above the valence-band top and 0.92 eV below the conduction-band bottom. (0/−1) lies 0.40 eV above the valence-band top and 0.61 eV below the conduction-band bottom. (−1/−2) lies 0.77 eV above the valence-band top and 0.23 eV below the conduction-band bottom.", "Counting from the valence-band top, the study from r²SCAN's energies, in HSE06's gap of 1.1 eV, has (0/−1) at 0.39 eV; (−1/−2) at 0.81 eV. That puts (0/−1) 0.71 eV and (−1/−2) 0.28 eV below HSE06's conduction-band bottom.", "At a charge of −2, it has 4 Si at 2.46 Å, where Ge had 4 Si at 2.40 Å. At a charge of −1, with one unpaired electron and 42% of the atoms' spin on two Si, it has 4 Si at 2.47 to 2.52 Å, where Ge had 4 Si at 2.40 Å. At a charge of 0, with two unpaired electrons and 50% of the atoms' spin on three Si and one Mg, it has 4 Si at 2.51 to 2.58 Å, where Ge had 4 Si at 2.40 Å. At a charge of +1, with one unpaired electron and 49% of the atoms' spin on three Si and one Mg, it has 4 Si at 2.51 to 2.64 Å, where Ge had 4 Si at 2.40 Å.", "The defect's own relaxation in DD-RSH-CAM gained 0.03 eV at +2, 0.02 eV at +1, 0.02 eV at 0, 0.01 eV at −1 and 0.00 eV at −2. At a charge of +1 a carrier has a wide orbital, which in so small a cell gains up to 0.14 eV too much by exchange with itself, so it may be bound that much less.", "No figures are given for its capture of an electron at a charge of 0, since this study doesn't settle them.", "That near the conduction-band bottom, and at so high a charge, (−1/−2) may not lie in the gap at all, given the error of the correction for the cell's size.", "Another form of this crystal is 5 meV per atom lower, so this one may be unstable to a distortion that this supercell can't hold.", "The functionals r²SCAN, HSE06 and DD-RSH-CAM agree that this defect can turn negative (an acceptor level), and that it is stable at a charge of 0, −1 and −2. A level counts here however deep it is, and needn't dope the crystal. Further charges may be stable in HSE06 and DD-RSH-CAM. Of the levels that can be compared, (−1/−2) differs most: r²SCAN, HSE06 and DD-RSH-CAM put it 74%, 66% and 76% of the way up their gaps, and differ by 10% of the gap. These results aren't independent: each hybrid starts from r²SCAN's structures and spins and tries no other charge, and r²SCAN takes HSE06's band edges.", "The remaining notes are on the crystal's structure and ground state.", "At its size, the gap in r²SCAN is typically 20 to 40% too narrow, by our tests, and can be under half the real one."]}, "run_times": {"this_property": ["Our DFT code, r²SCAN DFPT permittivity and Born charges with their ground state (2 atoms, 7×7×7 k-mesh, 10×10×10 k-mesh for the density and further k-points of its own for the field's response): 20 s on 4 vCPUs (Intel Xeon Platinum 8488C).", "Our DFT code, RPA@r²SCAN dielectric matrix at one q-point with its ground state (2 atoms, 2×2×2 k-mesh, 383 empty bands, 150 eV screening cutoff): 2 s on 4 vCPUs (AMD EPYC).", "Our DFT code, DD-RSH-CAM single point (2 atoms, 7×7×7 k-mesh): 4 s on 16 vCPUs (AMD EPYC).", "Our DFT code, DD-RSH-CAM's screened stand-in single point with band energies (2 atoms, 7×7×7 k-mesh, bands at 3 k-points): 7 s on 16 vCPUs (AMD EPYC).", "Our DFT code, r²SCAN single point (2 atoms, 6×6×6 k-mesh): 2 s on 4 vCPUs (AMD EPYC 9R05).", "Our DFT code, HSE06 single point with band energies (2 atoms, 7×7×7 k-mesh, bands at 3 k-points): 6 s on 16 vCPUs (AMD EPYC).", "Our DFT code, r²SCAN single point with band energies (2 atoms, 432 k-points, bands at 4 k-points): 3 s on 4 vCPUs (Intel Xeon 6975P-C).", "Our DFT code, r²SCAN DFPT Γ-point phonons, permittivity and Born charges with their ground state (2 atoms, 7×7×7 k-mesh, 10×10×10 k-mesh for the density and further k-points of its own for the field's response): 12 s on 4 vCPUs (Intel Xeon 6975P-C).", "pydefect, finite-size charge corrections, 23 runs: 1 to 3 s each on 4 vCPUs (AMD EPYC), summing to 50 s.", "Our DFT code, DD-RSH-CAM single point of the perfect supercell for the step to the valence-band top (54 atoms, 1 k-point): 11 s on 16 vCPUs (Intel Xeon).", "Our DFT code, DD-RSH-CAM single point with band edges for the step to the valence-band top (2 atoms, 576 k-points): 10 s on 16 vCPUs (Intel Xeon).", "Its runs, timed or not, include those on the perfect crystal, and the semilocal search for the defect's structures."]}}